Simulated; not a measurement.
{"formula": "PrOs2B2", "space_group": "Fddd", "property": "relaxed structure and formation energy", "method": {"name": "r²SCAN", "program": "our DFT code", "known_error": "On compounds of trivalent lanthanides with 4f in the core in our tests, it missed measured volumes by 1.5% and five formation enthalpies by 0.1 eV per atom on average. Its competing phases and elements may have used one too. Put on one zero, their energies agreed within 0.13 meV per atom in nine of ten, but about one magnetic run in fifty ended in another state."}, "notes": ["A learned potential took the relaxation's first steps, and DFT finished it. No distortion of lower symmetry was looked for, except any that an order of spins or orbitals brings, so the crystal may be unstable against one.", "The values with spin–orbit coupling rest on a further run, with no atom moved. All the others leave it out. The coupling's change in the states at the Fermi level is from a coarse mesh of k-points, which in our tests left it up to 0.06 per eV per atom off.", "The hull is built from a list of measured and predicted phases of these elements, in the same method. Most of those were relaxed by a learned potential and then loosely by DFT, which in a few left the potential's cell as it was.", "The states at the Fermi level are averaged over about 0.1 eV.", "The formation energy is relative to double hcp Pr, hcp Os and α-rhombohedral B.", "Our list of phases has no other structure of this formula, so none was compared.", "Pr is calculated as trivalent, with its 4f electrons held in the core, so their moment and levels are left out. Its PAW file is pslibrary's, regenerated with an added f projector that was set by agreement with VASP.", "Holding 4f in the core leaves false steps in formation energy from one lanthanide to the next. The energy above the hull mostly cancels these steps. A frozen 4f shell overstates the lanthanides' contraction. In our r²SCAN tests against measured cells, insulators' volumes were typically 2% too large with Pr or Nd and 1 to 2% too small with Dy to Tm, against 0.5% too large with Y, La or Lu.", "Its values with spin–orbit coupling are our DFT code's without it, plus the changes that VASP finds in r²SCAN, since our DFT code can't add it with our PAW files that hold 4f electrons in the core."], "values": {"formation_energy_eV_per_atom": -0.487, "energy_above_hull_meV_per_atom": 0, "band_gap_eV": 0.0, "states_at_fermi_level_per_eV_per_atom": 0.36, "unenhanced_sommerfeld_coefficient_mJ_per_K2_per_mol_of_atoms": 0.85, "density_g_per_cm3": 11.85, "volume_Å3_per_atom": 15.21, "magnetic_order_without_4f_moments": "none", "formation_energy_with_spin_orbit_eV_per_atom": -0.488, "band_gap_with_spin_orbit_eV": 0.0, "states_at_fermi_level_with_spin_orbit_per_eV_per_atom": 0.37, "dimensions_of_bonding": 3, "is_polar": false, "nearest_neighbours_Å": {"Os–B": 2.1, "Pr–B": 2.9}, "neighbours": {"Pr": "6 B (2 at 2.90 and 4 at 3.07 Å), 10 Os (4 at 3.05, 4 at 3.57 and 2 at 3.66 Å) and 4 Pr at 3.78 Å [4 more B at 3.70 Å]", "Os": "4 B (2 at 2.10 and 2 at 2.17 Å), 3 Os (1 at 2.75 and 2 at 2.83 Å) and 5 Pr (2 at 3.05, 2 at 3.57 and 1 at 3.66 Å) [OsB₄ tetrahedron, angles 97 to 125°]", "B": "4 Os (2 at 2.10 and 2 at 2.17 Å) and 3 Pr (1 at 2.90 and 2 at 3.07 Å)"}, "lowest_mixture_of_other_formulas": [{"formula": "Pr2Os3B5", "space_group": "C2", "share_of_atoms": 0.8, "formation_energy_eV_per_atom": -0.533, "structure_is_from": "OQMD"}, {"formula": "Pr2Os3", "space_group": "Immm", "share_of_atoms": 0.1, "formation_energy_eV_per_atom": -0.086, "structure_is_from": "Alexandria"}, {"formula": "Os", "share_of_atoms": 0.1}], "energy_above_that_mixture_meV_per_atom": -53}, "structure": {"origin_choice": 2, "cell": {"a": 6.591, "b": 9.169, "c": 10.071}, "sites": [["Pr", "8a", 0.125, 0.125, 0.125], ["Os", "16g", 0.125, 0.125, 0.4886], ["B", "16f", 0.125, 0.4414, 0.125]], "relaxed_in": "r²SCAN", "before_relaxation": {"source": "a calculated one from the Materials Project", "space_group": "Fddd", "origin_choice": 2, "cell": {"a": 6.598, "b": 9.16, "c": 10.09}, "sites": [["Pr", "8a", 0.125, 0.125, 0.125], ["Os", "16g", 0.125, 0.125, 0.4884], ["B", "16f", 0.125, 0.4413, 0.125]]}}, "notes_on_the_results": {"notes": ["The relaxed crystal is itself among the listed phases, one from the Materials Project, and the Materials Project or the COD lists a sample in its space group.", "No lower state came from starting with parallel spins."]}, "run_times": {"relaxation_and_ground_state": ["Our DFT code, r²SCAN single point, 5 runs (10 atoms): from 8 s (4×4×4 k-mesh, spin-polarised) to 18 s (576 k-points) on 4 vCPUs (AMD EPYC), summing to 68 s.", "Our DFT code, r²SCAN relaxation (10 atoms, 256 k-points, 6 steps): 9 s on 16 vCPUs (AMD EPYC).", "Our DFT code, r²SCAN single point with band energies (10 atoms, 288 k-points, bands at 258 k-points): 11 s on 16 vCPUs (AMD EPYC)."]}}